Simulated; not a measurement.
{"formula": "Ca12Al14O33", "space_group": "I-4", "property": "the optical frequencies, with the atoms that move in each", "method": {"name": "lattice dynamics at Γ, starting from the crystal as relaxed in r²SCAN+rVV10", "program": "our DFT code", "run_in": "r²SCAN+rVV10", "as_run": ["Our DFT code calculated the vibrations at Γ from displacements in r²SCAN+rVV10, for the relaxed crystal."], "in_general": "The harmonic frequencies at the zone centre of the primitive cell are calculated in the ground state's own method and magnetic order, for a metal or an insulator. They leave out the longitudinal shift, anharmonicity and the rest of the zone, so they can't show that a crystal is stable. Against 15 or more crystals' measurements, r²SCAN's and HSE06's highest frequency was typically 2 or 3% off, more if soft. Our DFT code gives the force constants, or VASP the forces on displaced atoms, from which our own scripts take them. The scripts impose the crystal's symmetry and the acoustic sum rule, and find the modes.", "caveats": ["The real crystal has an extra oxide ion in a sixth of its cages, at random. This is an ordered model of it."]}, "notes": ["Our DFT code calculated the vibrations at Γ from displacements in r²SCAN+rVV10, for the relaxed crystal."], "values": {"lowest_optical_vibration_at_Γ_in_cm⁻¹": 28, "highest_vibration_at_Γ_without_the_longitudinal_shift_in_cm⁻¹": 939}, "structure": {"cell": {"a": 11.972, "c": 11.876}, "sites": [["Ca", "4e", 0, 0, 0.3206], ["Ca", "4f", 0, 0.5, 0.5147], ["Ca", "8g", 0.111, 0.2469, 0.1224], ["Ca", "8g", 0.1354, 0.7546, 0.6231], ["Al", "2a", 0, 0, 0], ["Al", "2c", 0, 0.5, 0.25], ["Al", "8g", 0.0163, 0.769, 0.8566], ["Al", "8g", 0.0182, 0.7305, 0.3923], ["Al", "8g", 0.126, 0.2504, 0.6257], ["O", "2b", 0, 0, 0.5], ["O", "8g", 0.0355, 0.1914, 0.7232], ["O", "8g", 0.0374, 0.3082, 0.5248], ["O", "8g", 0.0585, 0.5971, 0.3411], ["O", "8g", 0.0596, 0.893, 0.9208], ["O", "8g", 0.0678, 0.3184, 0.9364], ["O", "8g", 0.069, 0.1935, 0.3064], ["O", "8g", 0.1472, 0.7112, 0.8154], ["O", "8g", 0.1536, 0.7795, 0.4277]], "relaxed_in": "r²SCAN+rVV10", "starting_structure": "a calculated one from the Alexandria database"}, "notes_on_the_results": {"notes": ["Optical vibrations at Γ in cm⁻¹, each with the element that has the largest share of its kinetic energy: 28 (×2, 74% O), 69 (71% Ca), 70 (×2, 79% O), 99 (47% O), 121 (×2, 54% O), 136 (×2, 49% Ca), 137 (53% O), 141 (45% Ca), 147 (68% Ca), 153 (×2, 47% O), 156 (54% Ca), 156 (45% Ca), 160 (50% O), 160 (×2, 66% Ca), 162 (56% Ca), 170 (69% Ca), 172 (×2, 73% Ca), 176 (45% O), 179 (×2, 48% Ca), 182 (48% Ca), 183 (60% Ca), 185 (60% Ca), 188 (×2, 42% Ca), 188 (70% Ca), 191 (50% Ca), 196 (×2, 60% Ca), 209 (×2, 68% Ca), 210 (52% O), 210 (55% O), 217 (×2, 47% O), 222 (49% Ca), 226 (×2, 50% O), 237 (47% O), 239 (×2, 48% O), 240 (49% O), 242 (70% O), 247 (65% Ca), 252 (68% O), 254 (50% O), 256 (×2, 51% Ca), 266 (65% Ca), 266 (×2, 56% O), 268 (47% O), 270 (×2, 56% Ca), 273 (62% O), 273 (56% O), 276 (63% O), 277 (×2, 58% O), 283 (66% O), 286 (×2, 57% O), 289 (44% Ca), 297 (59% O), 298 (×2, 57% O), 301 (68% O), 308 (72% O), 312 (×2, 63% O), 314 (75% O), 319 (78% O), 322 (×2, 67% O), 328 (81% O), 339 (88% O), 343 (×2, 54% O), 347 (69% O), 351 (48% O), 353 (×2, 46% O), 356 (47% O), 362 (×2, 52% O), 364 (64% O), 379 (68% O), 385 (×2, 75% O), 391 (76% O), 391 (80% O), 400 (×2, 62% O), 405 (80% O), 411 (65% O), 413 (75% O), 415 (×2, 74% O), 418 (73% O), 421 (×2, 76% O), 426 (75% O), 437 (75% O), 443 (×2, 78% O), 444 (76% O), 445 (81% O), 450 (61% O), 458 (×2, 59% O), 510 (×2, 58% O), 518 (64% O), 522 (69% O), 523 (64% O), 546 (62% O), 563 (70% O), 577 (×2, 62% O), 578 (63% O), 582 (54% Al), 592 (×2, 51% Al), 599 (66% O), 611 (×2, 64% Al), 612 (58% Al), 623 (59% Al), 624 (×2, 67% Al), 635 (66% Al), 638 (71% Al), 648 (57% Al), 656 (×2, 63% Al), 777 (71% O), 786 (×2, 58% O), 788 (58% O), 820 (61% O), 821 (×2, 64% O), 828 (75% O), 832 (×2, 72% O), 833 (74% O), 845 (×2, 74% O), 852 (73% O), 860 (56% O), 860 (72% O), 862 (×2, 73% O), 862 (72% O), 884 (79% O), 891 (83% O), 893 (×2, 77% O), 893 (85% O), 899 (85% O), 906 (×2, 81% O), 922 (81% O), 925 (76% O), 935 (×2, 75% O), 939 (74% O). In a polar crystal these are the transverse frequencies.", "Each element's frequency in cm⁻¹, if one of its atoms moved in every primitive cell, all in step, with the other atoms held, as a root mean square over sites and directions: Ca 238, Al 551 and O 528. The root mean square of all the frequencies at Γ, with the three acoustic ones as zero, is 489 cm⁻¹."]}, "run_times": {"this_calculation": ["Our DFT code, r²SCAN+rVV10 finite-difference Γ-point phonons with their ground state (59 atoms, 3×3×3 k-mesh): 31 min on 16 vCPUs (Intel Xeon)."]}}